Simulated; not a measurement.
{"formula": "Ba2ScGaTe5", "space_group": "Cmc2_1", "property": "large polarons", "method": {"name": "r²SCAN+rVV10, by Fröhlich's model and Feynman's solution of it, from the band masses, the Born charges and the vibrations at Γ, with the response to a field in r²SCAN", "program": "dft", "known_error": "In our tests on six simple semiconductors and halides, the electrons' coupling lay within 20% of the value that follows from measurements in five (listed by Devreese, arXiv:cond-mat/0004497) and was half of it in CuCl (whose measured phonon we took from memory), and holes, edges of d or f bands and compounds of Pb, Bi or Po weren't tested."}, "notes": ["Spin–orbit coupling is left out. Where an edge is made of the levels of Te, other than s levels, it can change that carrier's mass severalfold, and the other values change with the mass.", "Masses are in electron masses, at the polar phonons' energy from each band edge, and α is the Fröhlich coupling. The model leaves out short-range forces, which can trap a carrier whatever its α.", "The remaining notes are on the crystal's structure and ground state.", "Without spin–orbit coupling, a narrow gap in r²SCAN+rVV10 of a compound of Sb, Te, Hg or Tl can be too wide as well as too narrow.", "With spin–orbit coupling a gap in r²SCAN+rVV10 is usually too narrow, so it needn't be nearer the real one than the gap without."], "caution": "Some of these results are doubtful; see the notes after them.", "values": {"electron_frohlich_coupling": null, "electron_polaron_binding_meV": null, "electron_polaron_mass_m_e": null, "hole_frohlich_coupling": null, "hole_polaron_binding_meV": null, "hole_polaron_mass_m_e": null, "mean_longitudinal_polar_phonon_meV": null}, "structure": {"cell": {"a": 4.399, "b": 19.975, "c": 14.022}, "sites": [["Ba", "4a", 0, 0.1223, 0], ["Ba", "4a", 0, 0.13, 0.3682], ["Sc", "4a", 0, 0.2064, 0.6649], ["Ga", "4a", 0, 0.4392, 0.259], ["Te", "4a", 0, 0.0497, 0.6491], ["Te", "4a", 0, 0.2957, 0.029], ["Te", "4a", 0, 0.3101, 0.3124], ["Te", "4a", 0, 0.348, 0.6824], ["Te", "4a", 0, 0.5016, 0.4194]], "relaxed_in": "r²SCAN+rVV10", "starting_structure": "a calculated one from the Alexandria database"}, "ground_state": {"method": "r²SCAN+rVV10", "program": "dft", "energy_above_hull_meV_per_atom": 6, "magnetic_order": "none"}, "notes_on_the_results": {"notes": ["A polar vibration is so soft that the coupling depends on small errors in the forces. The lowest polar one lies at 24 cm⁻¹, and its kinetic energy is 63% Te and 28% Ba. Adding (2.5 meV)² to the square of each vibration's energy changes the coupling by more than our limit of 8%.", "ε∞ is 8.01 and ε₀ is 15.1, and 1/ε∞ − 1/ε₀, as a mean over directions, is 0.0589. The longitudinal polar modes that screen most lie between 6 and 28 meV. One mean stands for them only roughly. Of all this, only ε∞ counts as a value.", "Electrons, at Γ: the conductivity mass is 0.25, and α uses ⟨√m⟩² = 0.29. Summed over the polar modes, α is 0.94, and with a mean phonon of 17 meV the length √(ħ/2mω) is 27.7 Å. The polaron is bound by 16.4 meV, and its mass is 0.30. With the band's anisotropy, the coupling is taken to add to the polaron's mass as α = 1.09 would in a round band. By direction and band, the masses run from about 0.14 to 1.0 or more, so one mass stands for them only roughly. None of these numbers for the electrons counts as a value, since they rest on that soft vibration.", "Holes, at Γ: the conductivity mass is 0.53, and α uses ⟨√m⟩² = 0.66. Summed over the polar modes, α is 1.39, and with a mean phonon of 17 meV the length √(ħ/2mω) is 18.2 Å. The polaron is bound by 24.6 meV, and its mass is 0.78. With the band's anisotropy, the coupling is taken to add to the polaron's mass as α = 2.04 would in a round band. By direction and band, the masses run from about 0.18 to 1.8 or more, so one mass stands for them only roughly. None of these numbers for the holes counts as a value, since they rest on that soft vibration.", "With so narrow a calculated gap, ε∞ and a light band's mass can be far off, and the polarons' values with them."]}, "run_times": {"this_property": ["r²SCAN+rVV10 finite-difference Γ-point phonons with their ground state (18 atoms, 81 k-points): 13 min on 16 vCPUs (Intel Xeon).", "r²SCAN DFPT permittivity and Born charges with their ground state (18 atoms, 81 k-points, 300-point k-mesh for the density and further k-points of its own for the field's response): 11 min on 16 vCPUs (Intel Xeon).", "r²SCAN+rVV10 single point with band energies, 4 runs (18 atoms, 80 k-points): from 18 s (bands at 7 k-points) to 45 s (bands at 56 k-points) on 16 vCPUs (Intel Xeon), summing to 1.9 min.", "Together these used 6.9 vCPU-hours."]}}